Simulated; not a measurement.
{"subject": "The resistance of narrow polycrystalline lines, built up from calculated scattering by phonons, walls and grain boundaries", "material": "W", "structure_type": "bcc", "space_group": "Im-3m (229)", "assumed_line": "The line is assumed, and isn't taken from a real process. It fills a rectangular trench twice as deep as it's wide, at 295 K. Any liner covers both sides and the floor, and carries no current. The conductor is pure and fully ordered. Its grains are randomly oriented, each fills the whole section, and they meet on flat boundaries at right angles to the line. Unless stated, a grain is as long as the conductor is wide, and all four walls scatter every electron diffusely. What liner a conductor really needs isn't calculated.", "method": {"phonons": "Plane-wave PAW DFT, in r²SCAN, PBEsol, LAK (the meta-GGA of Lebeda, Aschebrock and Kümmel) and PBEsol+SOC (with spin–orbit coupling), of which the first is the main method. Each functional that has a value relaxed the perfect crystal at 0 K, without spin–orbit coupling, and the linearised Boltzmann equation was solved with its harmonic phonons and their couplings. That leaves out thermal expansion, anharmonicity, point defects, and scattering by other electrons or by spins. The program warns that its PAW datasets aren't fitted to LAK, but in five crystals ones made in the run, with relaxed cores, changed that bulk resistivity by under 0.3%.", "walls": "The section was then solved on the bulk's Fermi surface in the relaxation-time approximation, with each state's transport time from the nearest patch of that solution. Resistivities are averaged over 192 orientations, as for long grains in series. Surface states, confinement and changes of width along the line are left out, so a conductor under 5 nm wide gets no value.", "boundaries": "A boundary's specific resistance is from its Landauer transmission at 300 K in the same functional, less the perfect crystals' ballistic resistance, on a structure that r²SCAN relaxed at its own lattice from learned potentials' proposals. The mean is over clean, asymmetric, high-angle boundaries, drawn at random from those that fit a small cell. So it has no twin, low-angle boundary or impurity, unlike a real line's. The search may have missed a boundary's lowest form. All methods share a conductor's boundaries, so their agreement leaves out that sample's error.", "sum": "That mean, divided by the grains' length, is added to the single crystals' resistivity, by Matthiessen's rule. The resistance is that sum divided by the conductor's area inside any liner. Nothing is fitted to a measurement. In a test of that rule, free electrons with four metals' paths were traced through planes of the same transmission in a 12 nm trench. The lines came out about 3 to 13% over the sum if the planes passed all angles alike, most of all copper's, and 8 to 13% under it if they were smooth thin barriers, which reflect more at grazing angles.", "runs": "The table of runs leaves out the boundaries', the faces' and any other conductor's."}, "lab_checks": {"whole_lines": "No whole line was compared with a measurement. Its parts' methods were, on some conductors, and their errors carry over, not necessarily alike in each conductor.", "bulk": "This method passed its lab check on elemental metals. At room temperature the main method differed from the measured phonon-limited resistivities of 7 nonmagnetic cubic metals by 8% on average (6 too low), and gave no value for one hexagonal one. In the one magnet, whose scattering by spins it leaves out, it was 55% too low. It differed from less certain values for Ru by 13% on average (all too low).", "diffuse_walls": "This model passed its lab check on elemental metals' films. With diffuse faces the main method differed from 16 measured rises in resistivity of thin single-crystal films, of 6 elemental metals and nearly all from one laboratory, by 39% on average (12 too low), where our limit for passing is 50%, and gave about half of the one magnet's. It differed from 12 less certain values by a factor of 1.5 on average. An earlier study of this model missed a stricter limit on more films. Lines are unchecked. No compound has a firm check.", "elements'_general_boundaries": "This method missed its lab check. As a share of what measured polycrystals show for each boundary crossed, which is itself uncertain by up to twofold, the median resistance of three to five clean general boundaries was about 110% in Al, 30% in Cu and 30% in Ni. Against less certain measurements it was about 110% in Ag, 50% in Au and 90% in Mo. In Zn the search gave too few boundaries to compare. Earlier studies by this method missed too, as real boundaries in bulk metals resisted more than the calculated ones.", "elements'_coincidence_boundaries": "This method missed its lab check. As a share of what measured polycrystals show for each boundary crossed, which is itself uncertain by up to twofold, the median resistance of clean coincidence boundaries was about 90% in Al, 20% in Cu and 20% in Ni. Against less certain measurements it was about 50% in Au and 80% in Mo. Aluminium's coherent twin resisted 9 times as much as in its one measurement, in each of two programs. Earlier studies by this method missed too, as real boundaries in bulk metals resisted more than the calculated ones."}, "our_tests": "In r²SCAN, this crystal's films and square lines of 5 to 20 nm on the Cartesian axes differ by up to 1.5% between the relaxation-time approximation and a fuller solution.", "doubts": ["Some of these results are doubtful; see the notes after them."], "calculated_inputs": {"r²SCAN": {"bulk_resistivity_averaged_over_directions_uOhm_cm": 4.92, "bulk's_current_weighted_mean_free_path_nm": 19.9, "boundaries_calculated": 14, "their_mean_specific_resistance_fOhm_m2": 1.5, "its_standard_error_percent": 2.2, "their_least_and_most_fOhm_m2": [1.24, 1.67]}, "PBEsol": {"bulk_resistivity_averaged_over_directions_uOhm_cm": 5.04, "bulk's_current_weighted_mean_free_path_nm": 17.6, "boundaries_calculated": 14, "their_mean_specific_resistance_fOhm_m2": 1.38, "its_standard_error_percent": 2.1, "their_least_and_most_fOhm_m2": [1.15, 1.53]}, "LAK": {"bulk_resistivity_averaged_over_directions_uOhm_cm": 5.94, "bulk's_current_weighted_mean_free_path_nm": 20.4, "boundaries_calculated": 14, "their_mean_specific_resistance_fOhm_m2": 1.78, "its_standard_error_percent": 2.7, "their_least_and_most_fOhm_m2": [1.46, 2.06]}, "PBEsol+SOC": {"bulk_resistivity_averaged_over_directions_uOhm_cm": 5.14, "bulk's_current_weighted_mean_free_path_nm": 20.1, "boundaries_calculated": 14, "their_mean_specific_resistance_fOhm_m2": 1.65, "its_standard_error_percent": 1.9, "their_least_and_most_fOhm_m2": [1.41, 1.83]}}, "trench_widths_nm": [6, 8, 10, 12, 15, 20, 30, 50], "resistivity_with_no_liner_in_r²SCAN_by_width_uOhm_cm": {"phonons": 4.92, "walls": [10.7, 8.06, 6.45, 5.36, 4.26, 3.17, 2.06, 1.2], "boundaries": [25.0, 18.8, 15.0, 12.5, 10.0, 7.51, 5.01, 3.0], "whole": [40.7, 31.8, 26.4, 22.8, 19.2, 15.6, 12.0, 9.12]}, "resistance_by_width_Ohm_per_um": {"with no liner": {"r²SCAN": [5650, 2480, 1320, 791, 427, 195, 66.6, 18.2], "PBEsol": [5220, 2300, 1230, 740, 401, 184, 63.7, 17.7], "LAK": [6770, 2970, 1580, 949, 512, 234, 80.0, 21.9], "PBEsol+SOC": [6100, 2680, 1420, 852, 459, 209, 71.3, 19.4]}, "with a 0.5 nm liner": {"r²SCAN": [8210, 3250, 1630, 940, 488, 215, 70.8, 18.9], "PBEsol": [7570, 3010, 1510, 877, 458, 203, 67.7, 18.3], "LAK": [9830, 3900, 1950, 1130, 585, 258, 85.1, 22.7], "PBEsol+SOC": [8870, 3510, 1760, 1010, 525, 231, 75.8, 20.1]}, "with a 1 nm liner": {"r²SCAN": [null, 4430, 2060, 1130, 563, 238, 75.5, 19.5], "PBEsol": [null, 4100, 1910, 1060, 528, 225, 72.1, 19.0], "LAK": [null, 5310, 2470, 1360, 676, 286, 90.7, 23.5], "PBEsol+SOC": [null, 4790, 2220, 1220, 606, 256, 80.8, 20.8]}, "with a 2 nm liner": {"r²SCAN": [null, null, 3650, 1760, 779, 297, 86.3, 21.0], "PBEsol": [null, null, 3370, 1630, 727, 280, 82.3, 20.3], "LAK": [null, null, 4370, 2110, 934, 357, 104, 25.3], "PBEsol+SOC": [null, null, 3940, 1900, 839, 320, 92.4, 22.4]}}, "in_a_12_nm_trench_with_a_1_nm_liner": {"resistance_by_the_grains'_length_Ohm_per_um": {"a third of the conductor's width": {"r²SCAN": 2440, "PBEsol": 2250, "LAK": 2910, "PBEsol+SOC": 2660}, "the conductor's width": {"r²SCAN": 1130, "PBEsol": 1060, "LAK": 1360, "PBEsol+SOC": 1220}, "three times the conductor's width": {"r²SCAN": 699, "PBEsol": 658, "LAK": 844, "PBEsol+SOC": 744}, "endless": {"r²SCAN": 481, "PBEsol": 459, "LAK": 586, "PBEsol+SOC": 505}}, "range_across_methods_at_the_usual_length_as_percent_of_their_mean": 25.0}, "in_a_12_nm_trench_with_calculated_walls": {"method": "DFT gave the Bloch states' reflections at one face under a thin layer, which a learned potential quenched and DFT relaxed, and from those the share of their drift that a thick film loses there (1 for a diffuse face). One minus that is taken as Fuchs' specularity on all four walls of every grain, whatever their orientations, and a loss over 1 is extrapolated. That is only a rough guide, above all where the conductor is narrower than its mean free path.", "lab_check": "This method missed its lab check. The main method differed from 14 measured rises in resistivity of thin single-crystal films, of 6 elemental metals, by a factor of 1.8 on average (all too low), with a guessed roughness or cover and the other face diffuse. In the one magnet it was over fourfold too low. It differed from 12 measured effects of covering or roughening a face by a factor of 2.0 on average, and on differences between one metal's covers did hardly better than predicting none. Nearly all of those measurements are from one laboratory. No compound has a firm check. Earlier calculations of scattering at faces missed too.", "walls": [{"face": "W(110), under a thin quenched layer of SiO2", "trench_has": "no liner", "r²SCAN": {"drift_lost": 0.64, "in_each_sample": [0.63, 0.64], "whole_line's_resistance_against_that_with_diffuse_walls_percent": -10}, "PBEsol": {"drift_lost": 0.68, "in_each_sample": [0.67, 0.68], "whole_line's_resistance_against_that_with_diffuse_walls_percent": -8}, "LAK": {"drift_lost": 0.62, "in_each_sample": [0.62, 0.62], "whole_line's_resistance_against_that_with_diffuse_walls_percent": -10}, "PBEsol+SOC": {"drift_lost": 0.68, "in_each_sample": [0.68, 0.69], "whole_line's_resistance_against_that_with_diffuse_walls_percent": -8}}, {"face": "W(110), under a thin quenched layer of TiN", "trench_has": "a 1 nm liner", "note": "That face's own record has a doubt.", "r²SCAN": {"drift_lost": 0.65, "in_each_sample": [0.62, 0.67], "whole_line's_resistance_against_that_with_diffuse_walls_percent": -10}, "PBEsol": {"drift_lost": 0.67, "in_each_sample": [0.65, 0.69], "whole_line's_resistance_against_that_with_diffuse_walls_percent": -8}, "LAK": {"drift_lost": 0.64, "in_each_sample": [0.6, 0.68], "whole_line's_resistance_against_that_with_diffuse_walls_percent": -10}, "PBEsol+SOC": {"drift_lost": 0.69, "in_each_sample": [0.67, 0.71], "whole_line's_resistance_against_that_with_diffuse_walls_percent": -8}}, {"face": "W(110), under a thin quenched layer of TaN", "trench_has": "a 1 nm liner", "r²SCAN": {"drift_lost": 0.65, "in_each_sample": [0.66, 0.64], "whole_line's_resistance_against_that_with_diffuse_walls_percent": -9}, "PBEsol": {"drift_lost": 0.69, "in_each_sample": [0.7, 0.68], "whole_line's_resistance_against_that_with_diffuse_walls_percent": -8}, "LAK": {"drift_lost": 0.63, "in_each_sample": [0.64, 0.63], "whole_line's_resistance_against_that_with_diffuse_walls_percent": -10}, "PBEsol+SOC": {"drift_lost": 0.7, "in_each_sample": [0.71, 0.69], "whole_line's_resistance_against_that_with_diffuse_walls_percent": -8}}]}, "against_copper": {"about": "Copper's line is calculated likewise, in the same trench and functional, from 24 boundaries. PBEsol+SOC is set against its PBEsol. Where a ratio stays near 1, a small error moves the widths a long way. Copper's calculated boundaries resist several times less than measured polycrystals imply, and some other metals' came nearer, so a comparison may well favour copper. An equal error in two conductors wouldn't cancel.", "with no liner, against copper with a 2 nm liner, in trenches of 9 to 50 nm": {"resistance_over_copper's_in_r²SCAN_by_width": [null, null, 1.22, 1.49, 1.79, 2.1, 2.43, 2.7], "trench_widths_at_which_it_resists_less_nm": {"r²SCAN": "none", "PBEsol": "9", "LAK": "none", "PBEsol+SOC": "none"}, "those_in_r²SCAN_if_boundaries_resisted_three_times_as_much": {"in both": "none", "in copper alone": "9 to 12"}}, "with a 0.5 nm liner, against copper with a 2 nm liner, in trenches of 9 to 50 nm": {"resistance_over_copper's_in_r²SCAN_by_width": [null, null, 1.51, 1.77, 2.04, 2.32, 2.59, 2.8], "trench_widths_at_which_it_resists_less_nm": {"r²SCAN": "none", "PBEsol": "none", "LAK": "none", "PBEsol+SOC": "none"}, "those_in_r²SCAN_if_boundaries_resisted_three_times_as_much": {"in both": "none", "in copper alone": "9 to 10.2"}}, "with a 1 nm liner, against copper with a 2 nm liner, in trenches of 9 to 50 nm": {"resistance_over_copper's_in_r²SCAN_by_width": [null, null, 1.91, 2.14, 2.36, 2.57, 2.76, 2.9], "trench_widths_at_which_it_resists_less_nm": {"r²SCAN": "none", "PBEsol": "none", "LAK": "none", "PBEsol+SOC": "none"}, "those_in_r²SCAN_if_boundaries_resisted_three_times_as_much": {"in both": "none", "in copper alone": "none"}}, "with no liner, against copper with a 1 nm liner, in trenches of 7 to 50 nm": {"resistance_over_copper's_in_r²SCAN_by_width": [null, 1.85, 2.09, 2.25, 2.42, 2.6, 2.77, 2.9], "trench_widths_at_which_it_resists_less_nm": {"r²SCAN": "none", "PBEsol": "none", "LAK": "none", "PBEsol+SOC": "none"}, "those_in_r²SCAN_if_boundaries_resisted_three_times_as_much": {"in both": "none", "in copper alone": "none"}}, "with a 1 nm liner, against copper with a 1 nm liner, in trenches of 7 to 50 nm": {"resistance_over_copper's_in_r²SCAN_by_width": [null, 3.3, 3.26, 3.23, 3.2, 3.17, 3.13, 3.1], "trench_widths_at_which_it_resists_less_nm": {"r²SCAN": "none", "PBEsol": "none", "LAK": "none", "PBEsol+SOC": "none"}, "those_in_r²SCAN_if_boundaries_resisted_three_times_as_much": {"in both": "none", "in copper alone": "none"}}}, "conventional_cell_by_method": {"r²SCAN": {"a_A": 3.169}, "PBEsol": {"a_A": 3.1544}, "LAK": {"a_A": 3.2007}}, "primitive_cell_in_r²SCAN": {"vectors_A": [[-1.5845, 1.5845, 1.5845], [1.5845, -1.5845, 1.5845], [1.5845, 1.5845, -1.5845]], "fractional_sites": [["W", 0.0, 0.0, 0.0]]}, "notes_on_the_results": {"doubts": ["At 1 of its 14 boundaries, in one method or more, a crystal's potential in the slab strays from its bulk's by over 0.15 eV somewhere, so the slab may be too short."]}, "run_times": ["r²SCAN relaxation of the crystal, with a search for lower electronic states, in the DFT code (1 atoms): 16 s on 16 vCPUs (AMD EPYC).", "PBEsol relaxation of the crystal, with a search for lower electronic states, in the DFT code (1 atoms): 10 s on 32 vCPUs (AMD EPYC).", "LAK relaxation of the crystal, with a search for lower electronic states, in the DFT code (1 atoms): 38 s on 32 vCPUs (Intel Xeon).", "r²SCAN phonons and phonon-limited resistivity, in the DFT code (1 atoms): 130 s on 32 vCPUs (AMD EPYC).", "PBEsol phonons and phonon-limited resistivity, in the DFT code (1 atoms): 95 s on 32 vCPUs (AMD EPYC).", "LAK phonons and phonon-limited resistivity, in the DFT code (1 atoms): 117 s on 32 vCPUs (AMD EPYC).", "PBEsol with spin–orbit coupling phonons and phonon-limited resistivity, in the DFT code (1 atoms): 182 s on 32 vCPUs (AMD EPYC)."]}